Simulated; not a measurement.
{"material": "HfO2 with Si on 6.25% of the cation sites, as a (001) film at -2% biaxial strain", "wanted": "its permittivity, stiffness and piezoelectric constants", "series": ["Fluorite oxides with 2 Si on cation sites, in a cell of 32 formula units, as a (001) film at -2% strain: the host changes", "HfO2 with 2 Si on cation sites, in a cell of 32 formula units, as a (001) film: the strain changes", "HfO2 with 2 X on cation sites, in a cell of 32 formula units, as a (001) film at -2% strain: the element X changes", "HfO2 with n Si on cation sites, in a cell of 32 formula units, as a (001) film at -2% strain: the number n changes"], "method": "Plane-wave PAW DFT in our DFT code, at 0 K, in a neutral periodic cell of 32 formula units, Hf30Si2O64, with a smooth cutoff centred at 570 eV (510 in HSE06). Structures were searched with the learned potential PET-MAD, and relaxed on the forces of r²SCAN+rVV10. The cations are in one fixed quasi-random arrangement. The search for the tetragonal phase leans against forms in which Hf and Zr lose their eighth bond, so such a form can lie lower. The film is a bulk cell with no surfaces, whose plane is held at this strain from the same composition's stress-free polar phase (positive is tensile). It can stretch and shear out of that plane. The other phases are clamped to that plane, each in the lowest of the orientations that fit it best. One that wasn't found may last in an orientation that fits less well. Values in r²SCAN, PBEsol and LDA are each relaxed again in that functional, on its own lattice. Gaps are between the last filled and the first empty level on four k-points that include Γ, after a search for lower electronic states, and HSE06's are on the r²SCAN+rVV10 structures. Optical permittivities and Born charges are by perturbation theory, on k-points that our DFT code refines. The ions' harmonic response, the stiffness and the Berry phases are by finite differences on the k-point (¼, ¼, ¼).", "definitions": "Permittivities are relative and at fixed strain, stiffnesses are at fixed field, and piezoelectric constants are the proper ones. All are those of one domain, with no part from moving walls, hopping defects or a change of phase. Axes 1, 2 and 3 are x, y and z, which lie along or near each cell's a, b and c. In the polar phase a is the long axis, and c points along the polarisation as counted from the fluorite structure. The tetragonal phase has a cell like the fluorite's, and its fourfold axis is that of its largest shift, which is usually a. d33f is along the normal of the film, with the plane across it clamped. A mean is a third of the trace. Stiffnesses are the slopes of the stress in the strained state, and C13 is that of σ3. The effective polar frequency is that at which one vibration with all the Born charges' strength would give the ions' part of the permittivity. The shifts are means along axis 3, for a field or a strain along it, and linearity is tested only there. Coordinations are Hoppe's effective ones.", "known_errors": ["Mean errors of r²SCAN+rVV10 against measurements at room temperature, with marks that were set beforehand: monoclinic and polar fluorites' static permittivity, 17% on 4 values (mark 25%); bulk yttria-stabilised zirconia's static permittivity, 21% on 4 values (mark 20%) and 44% on 1 change with doping, which misses; doped tetragonal and cubic films' static permittivity, 41% on 6 values (mark 25%), which misses; yttria-stabilised zirconia's optical permittivity, 9% on 1 value (mark 10%).", "For HfO2 and its alloys alone, the sizes were off by these amounts: static permittivity −31 to +145% (8 values).", "For ZrO2 and its alloys alone, the sizes were off by these amounts: static permittivity −11 to +27% (6 values); optical permittivity +9% (1 value).", "Laboratories differ by up to about half on these permittivities. Stiffnesses, piezoelectric constants, strained films and uncompensated vacancies weren't checked against measurements.", "Against denser k-meshes, in one or two doped cells, the semilocal permittivities, stiffnesses and e33 moved by 0.2% at most, and the shears' e by under 2%, but the one k-point splits tetragonal HfO2's two equal principal values by up to 6%.", "In 16 polar cells VASP, along our DFT code's patterns of shifts, differed on average by 2.9% in the ions' part of ε33, 3.7% in e33 and 0.6% in C33.", "In 3 doped hafnias, the standard deviation between two or three quasi-random arrangements was 0 to 2% in the monoclinic phase's mean static permittivity, 1 to 5% in the polar one's, 18 to 39% in the tetragonal one's and 7 to 43% in e33.", "In 5 doped zirconias, the standard deviation between two or three quasi-random arrangements was 0 to 1% in the monoclinic phase's mean static permittivity, 1 to 10% in the polar one's, 2 to 7% in the tetragonal one's and 3 to 32% in e33."], "doubts": ["Some of these results are doubtful; see the notes after them."], "phases": {"polar orthorhombic (Pca2₁)": {"mean_static_permittivity": {"r²SCAN+rVV10": 22.9, "r²SCAN": 22.8, "PBEsol": 24.5, "LDA": 21.5}, "static_permittivity_normal_to_the_film": {"r²SCAN+rVV10": 26.9, "r²SCAN": 26.6, "PBEsol": 28.8, "LDA": 23.9}, "static_permittivity_11_22_33": {"r²SCAN+rVV10": [18.2, 23.6, 26.9], "r²SCAN": [18.4, 23.5, 26.6], "PBEsol": [19.3, 25.4, 28.8], "LDA": [18.1, 22.4, 23.9]}, "mean_optical_permittivity": {"r²SCAN+rVV10": 4.67, "r²SCAN": 4.65, "PBEsol": 5.08, "LDA": 5.1}, "e33_C_per_m2": {"r²SCAN+rVV10": -0.97, "r²SCAN": -0.93, "PBEsol": -0.9, "LDA": -0.94}, "e31_C_per_m2": {"r²SCAN+rVV10": -2.39, "r²SCAN": -2.12, "PBEsol": -2.63, "LDA": -1.48}, "e32_C_per_m2": {"r²SCAN+rVV10": -2.33, "r²SCAN": -1.9, "PBEsol": -2.51, "LDA": -1.89}, "e15_C_per_m2": {"r²SCAN+rVV10": -0.39, "r²SCAN": -0.36, "PBEsol": -0.41, "LDA": -0.15}, "e24_C_per_m2": {"r²SCAN+rVV10": 1.01, "r²SCAN": 1.01, "PBEsol": 0.93, "LDA": 0.96}, "d33f_pm_per_V": {"r²SCAN+rVV10": -2.39, "r²SCAN": -2.31, "PBEsol": -2.36, "LDA": -2.25}, "C11_C22_C33_GPa": {"r²SCAN+rVV10": [393, 379, 418], "r²SCAN": [386, 385, 412], "PBEsol": [368, 361, 401], "LDA": [436, 397, 421]}, "C23_C13_C12_GPa": {"r²SCAN+rVV10": [148, 126, 159], "r²SCAN": [145, 113, 162], "PBEsol": [146, 126, 148], "LDA": [158, 147, 188]}, "C44_C55_C66_GPa": {"r²SCAN+rVV10": [94, 81, 132], "r²SCAN": [93, 75, 128], "PBEsol": [88, 73, 125], "LDA": [93, 95, 141]}, "gap_eV": {"r²SCAN+rVV10": 4.8, "r²SCAN": 4.84, "PBEsol": 4.2, "LDA": 4.16, "HSE06": 5.96}, "lattice_constants_A": {"r²SCAN+rVV10": [5.165, 4.888, 5.084], "r²SCAN": [5.192, 4.897, 5.096], "PBEsol": [5.159, 4.888, 5.084], "LDA": [5.103, 4.849, 5.043]}, "what_explains_them_in_r²SCAN+rVV10": {"angles_deg": [91.2, 89.6, 90.0], "volume_per_cation_site_A3": 32.08, "density_g_per_cm3": 10.41, "by_element": {"Si": {"coordination": 5.0, "bond_A": 1.777, "bader_charge_e": 3.29, "mean_born_charge_e": 4.22, "shift_against_O_pm_per_MV_per_cm": 0.28, "shift_against_O_pm_per_percent_of_strain": -0.27}, "Hf": {"coordination": 6.6, "bond_A": 2.11, "bader_charge_e": 2.73, "mean_born_charge_e": 5.19, "shift_against_O_pm_per_MV_per_cm": 0.93, "shift_against_O_pm_per_percent_of_strain": -0.81}, "O": {"coordination": 3.1, "bond_A": 2.07, "bader_charge_e": -1.38, "mean_born_charge_e": -2.56}}, "mean_stress_in_the_plane_GPa": -8.5, "anions'_mean_polar_shift_A": 0.254, "effective_polar_frequency_per_cm": 300, "ions'_part_of_the_permittivity_33": {"linear": 22.2, "between fields of ±1 MV/cm": 22.2}, "with_the_ions_clamped": {"e33_C_per_m2": 0.58, "C33_GPa": 476}, "ions'_part_of_e33_C_per_m2": {"linear": -1.55, "between strains of ±0.5%": -1.55}}}, "tetragonal (P4₂/nmc)": {"orientation": "It has its fourfold axis along the film's normal.", "mean_static_permittivity": {"r²SCAN+rVV10": 25.8, "r²SCAN": 24.5, "PBEsol": 24.6, "LDA": 38.9}, "static_permittivity_normal_to_the_film": {"r²SCAN+rVV10": 20.4, "r²SCAN": 19.2, "PBEsol": 19.7, "LDA": 30.7}, "static_permittivity's_principal_values": {"r²SCAN+rVV10": [18.6, 23.5, 35.3], "r²SCAN": [18.6, 21.1, 33.8], "PBEsol": [19.2, 23.6, 31.1], "LDA": [18.9, 25.7, 72.0]}, "mean_optical_permittivity": {"r²SCAN+rVV10": 4.6, "r²SCAN": 4.57, "PBEsol": 4.98, "LDA": 5.02}, "gap_eV": {"r²SCAN+rVV10": 4.94, "r²SCAN": 4.94, "PBEsol": 4.36, "LDA": 4.33, "HSE06": 6.13}, "lattice_constants_A": {"r²SCAN+rVV10": [5.165, 4.888, 5.232], "r²SCAN": [5.192, 4.897, 5.256], "PBEsol": [5.159, 4.888, 5.233], "LDA": [5.103, 4.849, 5.171]}, "share_of_Hf_and_Zr_with_eight_bonds_of_those_that_vacancies_allow": {"r²SCAN+rVV10": 0.33, "r²SCAN": 0.2, "PBEsol": 0.33, "LDA": 0.47}, "what_explains_them_in_r²SCAN+rVV10": {"angles_deg": [85.7, 88.4, 90.0], "volume_per_cation_site_A3": 32.91, "density_g_per_cm3": 10.145, "by_element": {"Si": {"coordination": 4.0, "bond_A": 1.663, "bader_charge_e": 3.31, "mean_born_charge_e": 3.9, "shift_against_O_pm_per_MV_per_cm": 0.64}, "Hf": {"coordination": 6.4, "bond_A": 2.115, "bader_charge_e": 2.73, "mean_born_charge_e": 5.14, "shift_against_O_pm_per_MV_per_cm": 0.62}, "O": {"coordination": 3.0, "bond_A": 2.06, "bader_charge_e": -1.38, "mean_born_charge_e": -2.53}}, "mean_stress_in_the_plane_GPa": -2.5, "anions'_mean_tetragonal_shift_along_a_b_c_A": [0.0, 0.03, 0.35], "effective_polar_frequency_per_cm": 270, "ions'_part_of_the_permittivity_33": {"linear": 16.0, "between fields of ±1 MV/cm": 16.1}}}, "monoclinic (P2₁/c)": {"orientation": "It has its long axis (when stress-free) along the film's normal and its twofold axis in the film's plane.", "mean_static_permittivity": {"r²SCAN+rVV10": 17.8, "r²SCAN": 17.2, "PBEsol": 18.3, "LDA": 17.3}, "static_permittivity_normal_to_the_film": {"r²SCAN+rVV10": 15.2, "r²SCAN": 14.9, "PBEsol": 15.6, "LDA": 14.7}, "static_permittivity's_principal_values": {"r²SCAN+rVV10": [15.2, 18.8, 19.4], "r²SCAN": [14.5, 18.4, 18.6], "PBEsol": [15.5, 19.3, 20.1], "LDA": [14.5, 18.3, 19.2]}, "mean_optical_permittivity": {"r²SCAN+rVV10": 4.55, "r²SCAN": 4.51, "PBEsol": 4.93, "LDA": 4.96}, "gap_eV": {"r²SCAN+rVV10": 4.32, "r²SCAN": 4.41, "PBEsol": 3.71, "LDA": 3.64, "HSE06": 5.45}, "lattice_constants_A": {"r²SCAN+rVV10": [5.165, 4.888, 5.312], "r²SCAN": [5.192, 4.897, 5.347], "PBEsol": [5.159, 4.888, 5.316], "LDA": [5.103, 4.849, 5.268]}, "what_explains_them_in_r²SCAN+rVV10": {"angles_deg": [97.7, 90.0, 90.0], "volume_per_cation_site_A3": 33.22, "density_g_per_cm3": 10.051, "by_element": {"Si": {"coordination": 5.4, "bond_A": 1.813, "bader_charge_e": 3.29, "mean_born_charge_e": 4.38, "shift_against_O_pm_per_MV_per_cm": 0.77}, "Hf": {"coordination": 6.5, "bond_A": 2.106, "bader_charge_e": 2.71, "mean_born_charge_e": 5.11, "shift_against_O_pm_per_MV_per_cm": 0.4}, "O": {"coordination": 3.2, "bond_A": 2.075, "bader_charge_e": -1.38, "mean_born_charge_e": -2.53}}, "mean_stress_in_the_plane_GPa": -5.3, "effective_polar_frequency_per_cm": 347, "ions'_part_of_the_permittivity_33": {"linear": 10.9, "between fields of ±1 MV/cm": 10.9}}}}, "changes": {"from": "HfO2 with Si on 6.25% of the cation sites, as a (001) film at 0% biaxial strain", "the polar phase's static permittivity normal to the film": {"r²SCAN+rVV10": 1.0, "r²SCAN": -0.7, "PBEsol": 1.8, "LDA": -1.6, "methods_agree_on_the_sign": "no"}, "the polar phase's e33, in C/m²": {"r²SCAN+rVV10": 0.95, "r²SCAN": 1.12, "PBEsol": 0.9, "LDA": 0.84, "methods_agree_on_the_sign": "yes"}, "the polar phase's d33 with its plane clamped, in pm/V": {"r²SCAN+rVV10": 2.52, "r²SCAN": 3.11, "PBEsol": 2.46, "LDA": 2.24, "methods_agree_on_the_sign": "yes"}}, "r²SCAN+rVV10_structure_of_the_polar_phase": {"cell_A": [[10.329, 0.0, 0.0], [0.0, 9.776, 0.0], [0.068, -0.21, 10.165]], "fractional_positions": {"Si": "0.9678 0.0049 0.9870; 0.7780 0.5218 0.7069", "Hf": "0.9821 0.9907 0.5030; 0.0107 0.7628 0.7590; 0.0208 0.7620 0.2439; 0.9777 0.4801 0.0017; 0.9914 0.4949 0.4991; 0.0096 0.2596 0.7536; 0.0170 0.2520 0.2520; 0.7645 0.9880 0.7549; 0.7737 0.9948 0.2374; 0.7328 0.7395 0.9854; 0.7314 0.7703 0.4926; 0.7710 0.4871 0.2600; 0.7313 0.2624 0.0010; 0.7376 0.2652 0.5110; 0.4902 0.9877 0.9984; 0.4845 0.9938 0.5033; 0.5101 0.7504 0.7437; 0.5215 0.7558 0.2482; 0.4781 0.4819 0.0085; 0.4819 0.4932 0.5038; 0.5168 0.2635 0.7569; 0.5219 0.2597 0.2587; 0.2644 0.9913 0.7578; 0.2748 0.9881 0.2543; 0.2341 0.7558 0.0023; 0.2313 0.7623 0.5044; 0.2631 0.4897 0.7551; 0.2657 0.4867 0.2531; 0.2298 0.2468 0.0008; 0.2346 0.2577 0.5025", "O": "0.8617 0.8524 0.8767; 0.8783 0.8531 0.6232; 0.8678 0.8544 0.3654; 0.9208 0.8848 0.1124; 0.9117 0.5803 0.8024; 0.8114 0.5944 0.5619; 0.9383 0.5880 0.3205; 0.8180 0.5893 0.0781; 0.8739 0.3379 0.8858; 0.8773 0.3787 0.6398; 0.8740 0.3514 0.3849; 0.8802 0.3487 0.1334; 0.9385 0.0793 0.8299; 0.8205 0.0990 0.5859; 0.9352 0.0886 0.3261; 0.8225 0.0838 0.0496; 0.6134 0.8793 0.8686; 0.6301 0.9042 0.6228; 0.6201 0.9027 0.3697; 0.6520 0.8810 0.1174; 0.6850 0.6377 0.7942; 0.5630 0.6703 0.5582; 0.6863 0.6614 0.3175; 0.5653 0.6553 0.0615; 0.6063 0.3827 0.8927; 0.6474 0.4160 0.6471; 0.6233 0.3988 0.3887; 0.6306 0.3980 0.1368; 0.6784 0.1542 0.8251; 0.5669 0.1731 0.5698; 0.6932 0.1644 0.3228; 0.5751 0.1489 0.0859; 0.3616 0.8533 0.8756; 0.3799 0.8560 0.6280; 0.3723 0.8502 0.3782; 0.4005 0.8558 0.1243; 0.4291 0.5879 0.8260; 0.3159 0.5927 0.5760; 0.4368 0.5841 0.3177; 0.3111 0.5856 0.0769; 0.3594 0.3516 0.8798; 0.3845 0.3569 0.6304; 0.3695 0.3546 0.3813; 0.3809 0.3433 0.1308; 0.4336 0.0907 0.8239; 0.3144 0.0885 0.5749; 0.4381 0.0913 0.3280; 0.3186 0.0827 0.0690; 0.0972 0.9049 0.9048; 0.1260 0.9002 0.6393; 0.1206 0.8991 0.3848; 0.1614 0.8693 0.1467; 0.1747 0.6657 0.8189; 0.0633 0.6667 0.5741; 0.1827 0.6560 0.3293; 0.0637 0.6531 0.0650; 0.1148 0.3996 0.8742; 0.1320 0.3974 0.6257; 0.1200 0.3931 0.3756; 0.1285 0.3833 0.1238; 0.1802 0.1645 0.8164; 0.0619 0.1657 0.5674; 0.1872 0.1607 0.3177; 0.0598 0.1307 0.0633"}}, "notes_on_the_results": {"doubts": ["In every method the tetragonal cell has distorted with the cell's own period, and only 20 to 47% of the Hf and Zr that could have eight bonds keep them. That can halve its permittivity."]}, "run_times": ["one phase's search with PET-MAD, and its r²SCAN+rVV10 relaxations in our DFT code, 3 runs (96 atoms): 246 to 544 s each on 4 vCPUs (AMD EPYC).", "one phase's search with PET-MAD, and its r²SCAN+rVV10 relaxations in our DFT code, 3 runs (96 atoms): 341 to 500 s each on 8 vCPUs (AMD EPYC).", "one phase's r²SCAN+rVV10 relaxations in our DFT code as a clamped film, with starts and steps from PET-MAD, 3 runs (96 atoms): 439 to 828 s each on 8 vCPUs (AMD EPYC).", "r²SCAN+rVV10 relaxations and responses to fields and strains, for 3 phases, in our DFT code (96 atoms): 3,953 s on 16 vCPUs (AMD EPYC).", "the phases relaxed again in r²SCAN, in our DFT code, with steps from PET-MAD (96 atoms): 367 s on 8 vCPUs (AMD EPYC).", "r²SCAN relaxations and responses to fields and strains, for 3 phases, in our DFT code (96 atoms): 2,308 s on 16 vCPUs (AMD EPYC).", "the phases relaxed again in PBEsol, in our DFT code, with steps from PET-MAD (96 atoms): 249 s on 8 vCPUs (AMD EPYC).", "PBEsol relaxations and responses to fields and strains, for 3 phases, in our DFT code (96 atoms): 1,685 s on 16 vCPUs (Intel Xeon).", "the phases relaxed again in LDA, in our DFT code, with steps from PET-MAD (96 atoms): 285 s on 8 vCPUs (AMD EPYC).", "LDA relaxations and responses to fields and strains, for 3 phases, in our DFT code (96 atoms): 2,397 s on 16 vCPUs (AMD EPYC).", "HSE06 single points in our DFT code, with a search for lower electronic states (96 atoms): 28 s on one H200."]}